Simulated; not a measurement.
{"subject": "Segregation of C to the coincidence interface of Rh(111) with Ti-terminated TiN(111)", "series": ["Guests at the coincidence interface of Rh(111) with Ti-terminated TiN(111), in which the guest changes", "C at the interfaces of Rh (fcc), in which the other material or the faces that meet changes"], "method": "Plane-wave PAW r²SCAN, at a cutoff of 510 eV, with no spin–orbit coupling, zero-point energy or entropy. The periodic cell has 187 sites and one guest for every 1.00 nm² of the interface, 10.7 Å from its images. Its size is fixed, and its second interface, whose atoms are held, is 13.2 Å away across the Rh. The learned potential PET-MAD proposed forms at the interface from 72 starts. r²SCAN relaxed 7 of those forms, mostly the likeliest to be lowest. The perfect crystal, in a cell of 108 sites, was searched likewise. The starts had the guest both on sites and in holes, and an atom that it replaces goes to the perfect crystal. A guest beside a vacancy wasn't tried, and a large one may lie lower there. Nor was it tried on the sites of the TiN or inside that, where it may lie lower. Relaxations ran to 0.015 eV/Å, looser than the program's default, on 4 k-points with a Gaussian smearing of 0.25 eV. Each energy is a single point on 25 k-points, at a smearing of 0.15 eV, with a search for lower electronic states, extrapolated to no smearing. In those the program solves a few k-points and interpolates to the rest, which isn't its default, and the search's trials take a coarser mesh. The other cells' meshes are about as dense. The other methods are such single points on r²SCAN's lowest structures, scaled to their own volume of Rh: PBEsol (480 eV, lengths × 0.9943) and RPBE (480 eV, lengths × 1.0142). Neighbours are an element's atoms up to 1.25 times as far as its nearest. A segregation energy is a form's energy less that of the guest's lowest form in the perfect crystal, so a negative one means that the interface binds it. Whether the guest would dissolve or precipitate isn't tested.", "known_errors": "In our tests on 6 cases at interfaces, twice the area moved the lowest segregation energy by 0.04 eV on average (8% of the mean size, and at most 0.11 eV), and the change in the work of separation by 0.07 eV on average (8% of the mean size, and at most 0.18 eV). Harder searches on other potentials found a form over 0.05 eV lower, in the bulk or at the interface, in none of 20 random cases, and on the faces in 4 of 20. None of those tests had a compound wire or SiO2. ", "lab_check": "Too few measurements could be compared to pass or fail our segregation energies at interfaces. Against the only one, a loosely measured enthalpy at Al's interface with Al₂O₃, r²SCAN bound the guest too weakly, by 57% of the measured size.", "clean_interface": {"method": "r²SCAN", "surface_cells_of_wire_and_partner": [16, 13], "angle_between_their_shortest_lattice_vectors_deg": 13.9, "wire_strain_percent": 0, "partner_principal_strains_percent": [-0.4, -0.4], "wire_thickness_A": 13.2, "partner_thickness_A": 9.4, "wire_atoms_in_a_full_layer": 16, "wire_atoms_added_at_the_interface": 0, "wires_outer_layers": [{"atoms": 16, "spacing_from_the_partners_first_layer_A": 2.15}], "pairs_across_the_interface": {"Rh-N": {"shortest_A": 3.32}, "Rh-Ti": {"shortest_A": 2.34, "within_3.62_A": {"pairs_per_nm2": 54.0, "mean_A": 2.91}}}, "work_of_separation_J_m2": 5.56, "work_of_parting_one_layer_within_the_wire_J_m2": 3.4, "found_by": "learned potentials' searches over translations and the number of the wire's atoms, with the lowest forms relaxed in r²SCAN. The orientation and termination were chosen, and the interface was kept sharp."}, "in_the_perfect_crystal": [{"form": "interstitial", "r²SCAN": {"nearest_site_of_the_clean_cell_A": 1.9, "guest_to_neighbours_A": {"Rh": [2.0, 2.0, 2.0, 2.0, 2.0, 2.0]}, "guest_Voronoi_volume_A3": 8.0, "largest_move_of_the_host_A": 0.1, "guest_Bader_charge_e": -0.59}}, {"form": "off its site, with one Rh site left empty 1.9 Å away", "r²SCAN": {"site_without_the_guest": {"neighbours": "12 Rh at a mean 2.69 Å", "Voronoi_volume_A3": 13.7}, "guest_off_that_site_A": 1.86, "guest_to_neighbours_A": {"Rh": [1.96, 1.96, 1.96, 1.96, 2.0]}, "guest_Voronoi_volume_A3": 10.8, "largest_move_of_the_host_A": 0.08, "guest_Bader_charge_e": -0.52, "above_the_lowest_eV": 1.32}}], "at_the_interface": [{"form": "interstitial, 0.2 Å from the plane", "such_places_per_nm2": 1.0, "r²SCAN": {"nearest_site_of_the_clean_cell_A": 1.82, "guest_to_neighbours_A": {"Rh": [1.95, 1.95, 1.95], "Ti": [2.18, 2.18, 2.18]}, "guest_Voronoi_volume_A3": 9.3, "largest_move_of_the_host_A": 0.13, "guest_Bader_charge_e": -1.04, "segregation_energy_eV": -0.79}}, {"form": "interstitial, on the plane", "such_places_per_nm2": 3.0, "r²SCAN": {"nearest_site_of_the_clean_cell_A": 1.62, "guest_to_neighbours_A": {"Rh": [1.9, 1.95, 1.97], "Ti": [2.05, 2.16, 2.16]}, "guest_Voronoi_volume_A3": 8.4, "largest_move_of_the_host_A": 0.29, "guest_Bader_charge_e": -1.11, "segregation_energy_eV": -0.48}}, {"form": "interstitial, 2.2 Å from the plane", "such_places_per_nm2": 3.0, "r²SCAN": {"nearest_site_of_the_clean_cell_A": 1.86, "guest_to_neighbours_A": {"Rh": [1.97, 1.99, 1.99, 2.01, 2.04, 2.06]}, "guest_Voronoi_volume_A3": 8.1, "largest_move_of_the_host_A": 0.11, "guest_Bader_charge_e": -0.61, "segregation_energy_eV": -0.32}}, {"form": "interstitial, 0.2 Å from the plane", "such_places_per_nm2": 3.0, "r²SCAN": {"nearest_site_of_the_clean_cell_A": 1.58, "guest_to_neighbours_A": {"Rh": [1.91, 1.92, 2.05], "Ti": [2.08, 2.16, 2.36]}, "guest_Voronoi_volume_A3": 9.2, "largest_move_of_the_host_A": 0.38, "guest_Bader_charge_e": -1.03, "segregation_energy_eV": -0.2}}, {"form": "interstitial, 0.1 Å from the plane", "such_places_per_nm2": 3.0, "r²SCAN": {"nearest_site_of_the_clean_cell_A": 1.6, "guest_to_neighbours_A": {"Rh": [1.88, 1.92, 2.04], "Ti": [2.06, 2.07, 2.33]}, "guest_Voronoi_volume_A3": 8.6, "largest_move_of_the_host_A": 0.29, "guest_Bader_charge_e": -1.09, "segregation_energy_eV": -0.19}}, {"form": "interstitial, 0.2 Å from the plane", "such_places_per_nm2": 3.0, "r²SCAN": {"nearest_site_of_the_clean_cell_A": 1.37, "guest_to_neighbours_A": {"Rh": [1.89, 1.96, 2.0], "Ti": [2.07, 2.2, 2.31]}, "guest_Voronoi_volume_A3": 9.3, "largest_move_of_the_host_A": 0.53, "guest_Bader_charge_e": -1.04, "segregation_energy_eV": -0.12}}], "lowest_form": {"segregation_energy_eV": {"r²SCAN": -0.79, "PBEsol": -0.78, "RPBE": -0.7}, "agreement": "The methods agree on the sign. In r²SCAN, PBEsol and RPBE the interface binds the guest. They span 0.09 eV, or 11% of the largest."}, "cohesion": {"method": "The cell is parted between its two materials by 13 Å of vacuum, with a dipole correction, and relaxed. The change in the work of separation is the guest's energy on the faces less that in its lowest form at the interface (Rice and Wang's measure), so a positive one strengthens it and a negative one embrittles it. This is ideal brittle parting, with no plasticity, and it matters only as far as the guest gathers there. r²SCAN relaxed 5 of the potential's forms on the faces. The two materials stay joined at the cell's second interface.", "lab_check": "This sort missed its lab check, of the sign of a guest's effect on adhesion. With the guest in the lowest form that counted on either face, r²SCAN (in some cases r²SCAN+rVV10) had the right sign in 12 of 13 cases where it lowers a measured adhesion, and in 6 of 11 where it raises one (3 of 11 before we found values on oxides' faces unsound, and stopped counting them). With the guest kept on the wire's face those were 9 of 13 and 9 of 11. Most of the measurements are loose, and a bare face can be far more reactive than a real one.", "doubts": ["Some of these results are doubtful; see the notes after them."], "with_the_guest_on_the_face_of_the_wire": {"form": "added, 1.0 Å beyond the outermost plane of the face of Rh", "r²SCAN": {"guest_to_neighbours_A": {"Rh": [1.88, 1.88, 1.88]}, "largest_move_of_the_host_A": 0.11, "guest_Bader_charge_e": -0.42, "change_in_work_function_eV": 0.12, "segregation_energy_eV": -0.79}, "change_in_work_of_separation_eV_per_guest": {"r²SCAN": 0.0, "PBEsol": 0.1, "RPBE": 0.04}, "at_this_coverage": {"r²SCAN": {"J_m2": 0.0, "percent_of_the_clean_work": 0.0}}, "agreement": "In PBEsol it raises the work of this parting, which isn't the easiest. In r²SCAN and RPBE the value is within 0.05 eV of zero. They span 0.10 eV, or 100% of the largest."}, "with_the_guest_on_the_face_of_the_other_material": {"form": "added, 1.2 Å beyond the outermost plane of the face of TiN", "r²SCAN": {"guest_to_neighbours_A": {"Ti": [1.98, 1.98, 1.98]}, "largest_move_of_the_host_A": 0.12, "guest_Bader_charge_e": -1.56, "change_in_work_function_eV": 0.16, "segregation_energy_eV": -0.99}, "change_in_work_of_separation_eV_per_guest": {"r²SCAN": -0.2, "PBEsol": -0.02, "RPBE": -0.19}, "at_this_coverage": {"r²SCAN": {"J_m2": -0.03, "percent_of_the_clean_work": -0.6}}, "agreement": "In r²SCAN and RPBE it lowers the work of separation of the interface. In PBEsol the value is within 0.05 eV of zero. They span 0.18 eV, or 90% of the largest."}, "notes_on_the_results": {"doubts": ["In r²SCAN, PBEsol and RPBE, on the faces, the cell without the guest is magnetic, and the guest can change its moments.", "The clean Rh parts more easily within itself, so this isn't where the joint would break, and its own atoms may also gain by staying on the other face."]}}, "structure": {"about": "The lowest form at the interface, relaxed in r²SCAN, in Å, from the guest outwards. The interface is normal to z.", "cell": [[10.749, 0.0, 0.0], [-5.375, 9.309, 0.0], [5.375, -3.103, 22.64]], "atoms": "C 0.00 0.00 0.00; Rh -1.42 -0.75 -1.10; Rh 1.36 -0.85 -1.10; Rh 0.06 1.60 -1.10; Ti -0.48 1.67 1.31; Ti 1.69 -0.42 1.31; Ti -1.21 -1.26 1.31; N 1.22 1.22 2.44; N 0.45 -1.67 2.44; N -1.67 0.44 2.44; Rh -0.10 -3.12 -0.87; Rh 2.75 1.47 -0.87; Rh -2.65 1.65 -0.87; Rh 0.00 0.00 -3.28; Ti 0.00 0.00 3.67; Ti 2.47 2.43 1.26; Ti -3.34 0.92 1.26; Ti 0.87 -3.36 1.26; Rh -2.72 -3.04 -0.87; Rh -1.27 3.88 -0.87; Rh 3.99 -0.84 -0.87; Rh 2.69 -0.03 -3.19; Rh -1.32 2.35 -3.19; Rh -1.38 -2.32 -3.19; Rh 1.32 -2.38 -3.20; Rh 1.39 2.33 -3.20; Rh -2.72 0.04 -3.20; Rh -4.05 -0.71 -0.87; Rh 2.64 -3.15 -0.87; Rh 1.41 3.86 -0.87; N -0.84 3.35 2.46; N 3.32 -0.95 2.46; N -2.49 -2.41 2.46; Ti 2.90 0.73 3.65; Ti -2.08 2.14 3.65; Ti -0.82 -2.88 3.65; Ti 0.82 2.88 3.65; Ti 2.08 -2.15 3.65; Ti -2.91 -0.73 3.65; Ti 3.75 -2.61 1.27; Ti 4.56 0.26 1.26; Ti -2.51 3.82 1.26; Ti -2.06 -4.09 1.26; N 4.12 1.93 2.44; N -3.73 2.60 2.44; N -0.39 -4.53 2.44; N 1.66 -0.48 4.89; N -0.42 1.67 4.89; N -1.24 -1.20 4.89; N 2.06 4.08 2.46; N 2.51 -3.82 2.46; N -4.57 -0.26 2.46; Rh -0.01 -1.57 -5.38; Rh 1.36 0.78 -5.38; Rh -1.36 0.79 -5.38; Rh -4.03 2.34 -3.14; Rh -5.34 1.57 -0.84; Rh 4.03 -2.35 -3.15; Rh 0.02 4.67 -3.15; Rh -4.06 -2.31 -3.15; Rh -4.06 3.90 -0.84; N 2.48 2.40 4.89; N 0.84 -3.35 4.89; N -3.32 0.95 4.89; Rh 2.69 -1.57 -5.36; Rh 0.02 3.12 -5.36; Rh -2.71 -1.54 -5.36; Rh -2.67 4.65 -3.14; Rh -5.39 -0.01 -3.14; Rh 5.38 -3.10 -0.84; Ti 4.95 -1.44 3.65; Ti 3.72 3.59 3.66; Ti -5.38 3.10 1.28; Ti -4.98 1.43 3.66; Ti 1.25 -5.02 3.66; Ti -1.66 0.47 6.14; Ti 1.24 1.20 6.15; Ti 0.42 -1.67 6.15; N 5.37 -3.10 2.48; N 4.54 0.24 4.90; N -2.48 3.81 4.90; N -2.06 -4.05 4.90; N 3.72 -2.63 4.91; Rh 4.04 0.77 -5.35; Rh -1.35 -3.88 -5.35; Rh -2.69 3.11 -5.35; Rh 1.34 -3.90 -5.36; Rh 2.71 3.11 -5.36; Rh -4.05 0.79 -5.36; Ti 4.14 -4.31 3.65; Ti 6.62 -1.95 1.27; Ti -0.82 3.33 6.15; Ti -2.48 -2.38 6.15; Ti 3.29 -0.96 6.15; N 0.00 0.00 7.31; Ti 5.75 -4.76 1.27; Ti 4.12 1.92 6.13; Ti -3.72 2.61 6.13; Ti -0.40 -4.53 6.13; Ti 2.48 -3.84 6.15; Rh 1.35 -0.79 -7.53; Rh 0.01 1.56 -7.53; Rh -1.36 -0.77 -7.53; Rh 5.37 -1.55 -5.34; Rh 4.03 -3.88 -5.34; Rh -6.71 2.32 -3.14; Rh -5.39 4.65 -3.14; Rh -6.72 3.84 -0.84; N 2.87 0.72 7.33; N -2.06 2.13 7.33; N -0.82 -2.84 7.33; N -5.38 3.10 4.90; N 0.84 2.85 7.34; N 2.05 -2.16 7.34; N -2.90 -0.70 7.34; Rh -2.69 1.57 -7.53; Rh 2.70 1.54 -7.53; Rh -0.02 -3.11 -7.53; Rh -5.38 3.10 -5.34; N 6.61 -1.91 4.91; Rh 2.69 -3.11 -7.54; Rh 1.35 3.88 -7.54; Rh -4.03 -0.77 -7.54; Rh 4.04 -0.79 -7.53; Rh -1.34 3.89 -7.53; Rh -2.70 -3.11 -7.53; Ti -0.38 1.65 8.52; Ti 1.62 -0.50 8.52; Ti -1.24 -1.15 8.52; Ti 7.03 -3.57 3.65; Ti 6.19 -0.24 6.15; Ti 5.37 -3.10 6.18; N 5.79 -4.77 4.91; N 4.92 -1.45 7.38; N 3.73 3.60 7.35; N 1.26 -5.03 7.35; N -4.99 1.43 7.35; Ti 2.52 2.37 8.53; Ti 0.80 -3.37 8.53; Ti -3.32 0.99 8.53; Rh -5.37 1.55 -7.55; Rh -4.04 3.88 -7.55; Rh 6.72 -3.87 -5.34; N 4.16 -4.32 7.38; Ti 4.50 0.24 8.53; Ti 3.65 -2.68 8.53; Rh 0.00 0.00 -9.66; Rh 5.37 -3.10 -7.54; Rh -8.07 4.67 -3.14; Rh 1.30 -2.35 -9.70; Rh 2.71 -0.03 -9.70; Rh -2.69 0.05 -9.71; Rh 1.38 2.30 -9.71; Rh -1.33 2.37 -9.70; Rh -1.39 -2.33 -9.70; Ti -5.38 3.10 8.51; Ti 2.91 -5.53 8.53; Rh 0.00 0.00 10.63; Rh -4.03 2.35 -9.73; Rh 4.02 -2.35 -9.74; Rh 0.02 4.65 -9.74; Rh -4.04 -2.31 -9.74; N 7.04 -3.54 7.38; Rh -6.72 3.87 -7.55; Ti 6.60 -1.82 8.53; Rh 1.26 2.34 10.65; Rh 1.39 -2.26 10.65; Rh -2.66 -0.08 10.65; Ti 7.45 -5.24 6.15; Rh 2.74 0.05 10.65; Rh -1.42 2.35 10.65; Rh -1.33 -2.40 10.65; Rh -5.36 0.01 -9.74; Rh -2.71 4.66 -9.74; Ti 5.87 -4.81 8.53; Rh 4.06 2.31 10.62; Rh -0.03 -4.67 10.62; Rh -4.03 2.36 10.62; Rh 4.10 -2.27 10.78; Rh 2.63 -4.56 10.67; Rh 5.48 0.00 10.67; Rh -6.70 2.31 -9.73; Rh -5.40 4.64 -9.73; Ti 8.71 -4.02 8.53; Rh 5.29 -4.63 10.78; Rh 6.74 -2.42 10.78; Rh -8.06 4.63 -9.74; Rh 8.01 -4.75 10.67"}, "run_times": ["relaxations with the learned potential PET-MAD, which propose the guest's sites, 3 runs (108 to 187 atoms): 63 to 526 s each on 16 vCPUs (AMD EPYC, Intel Xeon).", "r²SCAN relaxation, 3 runs (108 to 109 atoms): 135 to 249 s each on 8 vCPUs (AMD EPYC).", "r²SCAN single point, with a search for lower electronic states, in the DFT code, 11 runs (108 to 188 atoms): 35 to 132 s each on one H200.", "r²SCAN single point, with a search for lower electronic states, in the DFT code, 2 runs (108 to 109 atoms): 438 to 549 s each on 16 vCPUs (AMD EPYC, Intel Xeon).", "PBEsol stresses of the perfect crystal, for its lattice, in the DFT code (1 atoms): 6 s on 16 vCPUs (AMD EPYC).", "PBEsol single point, with a search for lower electronic states, in the DFT code, 6 runs (109 to 188 atoms): 21 to 119 s each on one H200.", "PBEsol single point, with a search for lower electronic states, in the DFT code (108 atoms): 25 s on one H100.", "RPBE stresses of the perfect crystal, for its lattice, in the DFT code (1 atoms): 5 s on 16 vCPUs (AMD EPYC).", "RPBE single point, with a search for lower electronic states, in the DFT code, 6 runs (108 to 188 atoms): 24 to 136 s each on one H200.", "r²SCAN relaxation, 9 runs (187 to 188 atoms): 13 to 61 s each on one H200.", "r²SCAN relaxation, 7 runs (187 to 188 atoms): 262 to 403 s each on 16 vCPUs (AMD EPYC, Intel Xeon).", "r²SCAN relaxation (187 atoms): 62 s on one H100.", "RPBE single point, with a search for lower electronic states, in the DFT code (187 atoms): 60 s on one H100."]}